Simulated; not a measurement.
{"formula": "Ti5MoGa2", "space_group": "P-4m2", "property": "Bader charges", "method": {"name": "r²SCAN, with Bader's analysis of the density", "program": "our DFT code", "known_error": "In our tests on over 100 crystals, our DFT code's and VASP's mean charges of an element differed by 0.01 e in the median, and by about 0.3 e at most, in perchlorates, where our DFT code's match a calculation with all the electrons."}, "notes": ["Sites are numbered by element in the order of the structure's list, and are given only where an element's atoms differ by 0.05 e or more.", "A Bader charge is not an oxidation state: in a salt it's usually smaller, and in an alloy it also counts how the atoms share the space.", "Our own script averages the atoms' charges, and gives any maximum of the density on a bond between two like atoms of a non-metal or metalloid to those atoms.", "Electrons between the atoms, as in an electride, count as an atom's unless the density has a maximum there."], "caution": "The crystal's structure or ground state is in some doubt; see the notes after the results.", "values": {"mean_charges_e": {"Ti": 0.79, "Mo": -1.01, "Ga": -1.46}, "charges_of_unlike_sites_e": {"Ti1": 0.98, "Ti2": 0.74}, "mean_basin_volumes_Å3": {"Ti": 12.7, "Mo": 21.9, "Ga": 21.0}}, "structure": {"cell": {"a": 5.043, "c": 5.004}, "sites": [["Ti", "1a", 0, 0, 0], ["Ti", "4k", 0.2495, 0.5, 0.2591], ["Mo", "1d", 0, 0, 0.5], ["Ga", "2g", 0, 0.5, 0.7502]], "relaxed_in": "r²SCAN", "starting_structure": "a calculated one from the Open Quantum Materials Database"}, "ground_state": {"method": "r²SCAN", "program": "our DFT code", "energy_above_hull_meV_per_atom": 58, "magnetic_order": "ferromagnetic"}, "notes_on_the_results": {"notes": ["The remaining notes are on the crystal's structure and ground state.", "DFT often gives a metal weak moments that the real one lacks, so this one's may not be real."]}, "run_times": {"this_property": ["Our DFT code, r²SCAN single point with Bader charges (8 atoms, 768 k-points, spin-polarised): 2.3 min on 4 vCPUs (Intel Xeon)."]}}